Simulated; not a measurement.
{"series": "The coherent twin boundary on (1 1 1) in fcc Pd, by normal strain", "what_changes": "the normal strain", "about": "These values are gathered from the members' own records, and the series may have further members that aren't given here. A pair of members is compared in the methods that have both. The methods disagree on it if two put it in opposite orders, each by more than any stated margin, and it's otherwise too close to tell if one is within that margin. Signs are counted likewise. A percentage is null where the mean size is within the margin. Agreement between methods doesn't show that they're right.", "quantities": [{"quantity": "the fault's energy, in mJ/m²", "methods_and_checks": [{"for": ["−3% of normal strain", "+3% of normal strain"], "about": "r²SCAN relaxed a member in the DFT code, with plane waves and PAW, and any other functional is a single point on that structure, scaled to its own volume but for HSE06 and TASK. The strain lies along the normal, with the plane's lattice held. Every functional's energy is at r²SCAN's constant normal stress, and counts the work done against that, which is most of the strain's effect, so their agreement on it says little. Against measured intrinsic faults in eight fcc metals, three of them from compilations, the median error was 7% (11 mJ/m²) in r²SCAN, 9% in PBEsol and 21% in RPBE. Other stackings weren't checked, nor any hcp metal but Co. The effect of strain or of carriers hasn't been checked against measurements."}, {"for": ["none"], "about": "r²SCAN relaxed a member in the DFT code, with plane waves and PAW, and any other functional is a single point on that structure, scaled to its own volume but for HSE06 and TASK. Against measured intrinsic faults in eight fcc metals, three of them from compilations, the median error was 7% (11 mJ/m²) in r²SCAN, 9% in PBEsol and 21% in RPBE. Other stackings weren't checked, nor any hcp metal but Co."}], "members": [{"member": "−3% of normal strain", "r2SCAN": 99.5, "PBEsol": 99.4, "RPBE": 81.6, "LDA": 106.0}, {"member": "none", "r2SCAN": 77.3, "PBEsol": 80.0, "RPBE": 62.0, "LDA": 86.9}, {"member": "+3% of normal strain", "r2SCAN": 59.8, "PBEsol": 64.1, "RPBE": 45.7, "LDA": 71.0}], "agreement": {"margin": 2.0, "all methods": {"on_each_member's_sign": {"agree": 3, "disagree": 0}, "on_each_pair's_order": {"agree": 3, "disagree": 0}}, "PBEsol against r2SCAN": {"on_each_member's_sign": {"agree": 3, "disagree": 0}, "on_each_pair's_order": {"agree": 3, "disagree": 0}, "mean_difference": 2.3, "mean_absolute_difference_as_percent_of_the_mean_size": 3.0, "mean_absolute_difference_in_changes_between_members_as_percent_of_their_mean_size": 11.1}, "RPBE against r2SCAN": {"on_each_member's_sign": {"agree": 3, "disagree": 0}, "on_each_pair's_order": {"agree": 3, "disagree": 0}, "mean_difference": -15.8, "mean_absolute_difference_as_percent_of_the_mean_size": 20.0, "mean_absolute_difference_in_changes_between_members_as_percent_of_their_mean_size": 9.6}, "LDA against r2SCAN": {"on_each_member's_sign": {"agree": 3, "disagree": 0}, "on_each_pair's_order": {"agree": 3, "disagree": 0}, "mean_difference": 9.1, "mean_absolute_difference_as_percent_of_the_mean_size": 11.5, "mean_absolute_difference_in_changes_between_members_as_percent_of_their_mean_size": 11.8}}}]}